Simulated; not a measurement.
{"material": "amorphous SiO₂/largely crystalline HfO₂ with an oxide layer of 50% Li and 50% U", "family": "dipole layers between amorphous silica and largely crystalline hafnia", "design": {"dopant": "Li", "codopant": "U", "share": 50}, "added_cations_1e14_per_cm2": {"Li": 3.63, "U": 3.63}, "method": "Learned potentials made this structure. NEP89 quenched the two films, and PET-MAD relaxed them, and then, with every mass set to 25 u, melted the middle of the stack at 5000 K, held it at 3200 K for 4.5 ps, cooled it to 1400 K in 9 ps and then to 100 K, and relaxed it. r²SCAN at 500 eV (PAW, Γ point, dipole correction) then relaxed it for up to 12 steps, towards 0.12 eV/Å. Atoms tagged 0 stayed where the potentials put them, and those tagged 2 moved as one body. The undoped stacks' and crystalline oxides' values were calculated beforehand in the DFT code, with the same PAW files. A threshold shift is the vacuum step of a blank, which is the same stack with a layer of HfO₂, less this stack's.", "check_against_measurements": "This method missed its check: for six elements, differences between mean shifts were 0.32 V off, where 0.25 was allowed and predicting no change gives 0.44. That supports a large change's direction, and not its size. The other quantities are unchecked. No measured shift was compared for Li. No measured shift was compared for U.", "limits": "There is no silicon channel, gate metal or fixed charge, and the layer was put at the interface by hand. The potentials have no explicit long-range electrostatics. PET-MAD's energies favour large dipoles more than r²SCAN's do, so it probably exaggerates differences between layers. The slab's free faces can set its gap. The melt's height is fixed by an assumed volume for each oxide, which the added thickness mostly repeats.", "note": "This is one small glass. Its step scatters from glass to glass by 0.6 to 1.2 V, depending on the layer, so only the mean of many is a prediction. A state's shares are as the DFT code divides it among the atoms, and another division would give other shares.", "zero_of_the_shifts": "The blank only adds HfO₂ to HfO₂, which should shift nothing, yet its vacuum step lies 0.26 ± 0.05 V from that of the stack with no layer, for an unknown cause. So the zero of these shifts is unsure by about that much, and those from the blank were mostly more negative than the measured ones.", "threshold_shift_of_all_cells_V": {"mean": -0.603, "standard_error": 0.077, "cells": 122, "mean_from_the_stack_with_no_layer": -0.338}, "r2SCAN": {"vacuum_step_hafnia_less_silica_eV": -1.271, "slab_gap_eV": 1.259, "highest_filled_state_shares": {"O": 0.93, "Si": 0.0, "Hf": 0.04, "U": 0.02, "Li": 0.0}, "lowest_empty_state_shares": {"O": 0.09, "Si": 0.0, "Hf": 0.0, "U": 0.91, "Li": 0.0}, "threshold_shift_V": -0.222, "largest_force_left_eV_per_angstrom": 0.815, "dopants": {"Li": {"effective_coordination_number": 3.56, "oxygen_bond_angstrom": 2.009, "share_of_its_oxygens_on_Si": 0.47, "share_of_its_oxygens_on_Hf": 0.53}, "U": {"effective_coordination_number": 4.19, "oxygen_bond_angstrom": 2.01, "share_of_its_oxygens_on_Si": 0.33, "share_of_its_oxygens_on_Hf": 0.5}}, "Si_O_Si_bridges": 41, "oxygens_on_one_Si": 14, "O_O_bonds": 0}, "HSE06_on_that_structure": {"vacuum_step_hafnia_less_silica_eV": -1.397, "slab_gap_eV": 2.665}, "structure_from_the_learned_potentials": {"cell_angstrom": [10.5, 10.5, 29.0], "elements": "O Si Si O O Si Si O O Si O O Si O O O O O Si O O O O O O O O O Si O O Si O O O Si Si O O O Si O O O Si O O Si O O Si Si Si O Si O O O O Si O O Si Si Si O Si Si O O O O Hf Hf O Hf Hf O O O Hf Hf O O O O O O O O O O Hf O O O Hf Hf Hf O O O O O O Hf O Hf O O O O O O O O O Hf Hf Hf O O O Hf O O O Hf O O Hf Hf Hf O O Hf O O Hf O O Hf O Hf O U Li O U O Li Li Li O O O O O U O O O O O U O", "tags": "1000101111101001001100001010101011101111000010000101110001101010001001101211121122121222121222211212211122211212112222212111111212112122221111221111111111111111111111", "positions_angstrom": [[10.087, 0.09, 9.921], [2.773, 7.508, 6.095], [5.548, 6.995, 6.899], [3.584, 1.217, 7.84], [2.11, 1.66, 10.091], [3.217, 6.475, 8.606], [10.376, 4.968, 10.619], [2.971, 2.725, 12.35], [3.498, 10.01, 9.837], [5.85, 1.147, 14.963], [8.332, 2.522, 9.146], [2.497, 7.604, 7.695], [3.499, 3.076, 13.895], [8.548, 8.969, 5.937], [0.393, 4.509, 6.674], [5.776, 0.694, 16.502], [6.854, 7.806, 7.411], [10.115, 5.268, 9.037], [3.497, 1.12, 9.435], [5.832, 10.306, 13.999], [9.142, 8.653, 8.508], [6.147, 5.694, 6.138], [2.276, 0.732, 5.708], [8.913, 0.657, 7.474], [1.083, 3.888, 10.966], [10.33, 0.14, 5.33], [0.649, 1.518, 12.336], [8.212, 4.478, 7.381], [8.791, 0.267, 10.901], [4.796, 1.503, 5.558], [9.018, 4.262, 11.147], [2.027, 4.667, 6.628], [3.246, 7.264, 10.074], [8.469, 1.756, 11.57], [4.684, 2.133, 9.875], [0.05, 9.358, 8.928], [5.235, 3.682, 9.638], [4.638, 2.06, 14.396], [2.676, 0.305, 16.368], [2.348, 8.867, 11.967], [6.69, 4.342, 6.838], [7.545, 0.778, 5.214], [4.416, 7.71, 5.943], [2.776, 3.269, 6.218], [8.374, 2.902, 15.551], [5.593, 3.934, 7.981], [2.401, 5.958, 5.66], [9.656, 5.201, 7.489], [9.346, 6.672, 6.878], [7.968, 4.453, 15.626], [8.824, 0.057, 5.942], [1.666, 2.432, 11.437], [2.598, 8.756, 10.376], [1.093, 8.537, 9.802], [1.202, 10.078, 6.035], [2.55, 5.073, 8.116], [4.798, 6.534, 8.26], [0.2, 6.344, 11.341], [4.289, 4.814, 10.253], [6.364, 1.635, 5.971], [6.572, 3.653, 10.605], [6.475, 1.238, 7.553], [8.066, 3.074, 10.659], [3.366, 1.736, 6.325], [7.773, 1.135, 8.537], [0.888, 9.844, 7.626], [5.611, 8.742, 14.385], [8.456, 7.984, 7.203], [6.737, 3.186, 5.726], [5.184, 7.631, 13.225], [7.545, 0.129, 9.812], [1.851, 8.677, 5.442], [8.037, 3.615, 19.587], [4.543, 2.252, 23.36], [9.928, 7.609, 19.408], [9.561, 0.96, 18.353], [1.019, 8.971, 19.458], [2.792, 1.104, 23.784], [2.194, 2.989, 14.844], [9.741, 10.023, 20.116], [2.79, 10.17, 22.257], [6.295, 10.168, 22.255], [7.64, 1.667, 19.127], [4.543, 3.505, 21.778], [4.275, 8.549, 15.335], [6.295, 8.795, 23.725], [9.793, 8.794, 23.736], [8.054, 8.757, 21.774], [4.038, 4.575, 13.682], [2.791, 6.356, 23.785], [6.44, 9.857, 20.116], [4.543, 0.781, 21.969], [9.79, 4.914, 22.261], [8.042, 6.033, 21.965], [6.294, 1.103, 23.783], [2.8, 7.774, 19.957], [8.04, 8.57, 19.647], [4.542, 7.503, 23.357], [10.081, 5.871, 18.34], [1.035, 8.757, 21.774], [8.045, 3.507, 21.776], [9.579, 7.053, 16.635], [9.656, 2.56, 14.497], [9.1, 10.23, 15.219], [1.042, 0.784, 21.968], [2.789, 4.916, 22.263], [4.541, 6.03, 21.97], [1.464, 2.205, 20.095], [6.325, 4.435, 20.25], [6.294, 3.545, 23.731], [4.56, 9.399, 18.403], [8.045, 0.784, 21.965], [4.607, 1.732, 19.128], [0.79, 4.828, 17.198], [1.042, 3.506, 21.781], [2.788, 8.796, 23.725], [6.292, 6.355, 23.784], [8.045, 2.251, 23.359], [6.292, 4.917, 22.26], [3.972, 6.48, 14.412], [4.544, 8.755, 21.774], [2.683, 3.836, 19.988], [9.984, 2.257, 19.855], [8.325, 8.524, 16.459], [7.224, 7.536, 17.879], [3.628, 3.744, 17.386], [9.003, 2.24, 16.908], [8.044, 7.503, 23.356], [10.036, 6.965, 13.878], [9.788, 3.543, 23.735], [6.047, 0.578, 18.476], [1.91, 3.299, 16.799], [1.039, 7.504, 23.358], [2.225, 0.139, 20.009], [9.789, 6.351, 23.786], [9.793, 10.165, 22.259], [9.792, 1.1, 23.786], [1.04, 6.031, 21.97], [4.605, 3.766, 19.164], [8.338, 5.057, 18.143], [1.906, 7.931, 17.703], [6.515, 5.454, 17.164], [2.792, 3.546, 23.736], [1.042, 2.25, 23.363], [6.49, 7.285, 20.284], [2.17, 9.048, 16.149], [4.724, 6.512, 11.149], [9.743, 4.849, 20.137], [4.726, 7.76, 19.634], [5.265, 5.897, 15.728], [3.131, 4.706, 11.777], [3.265, 0.506, 18.415], [9.38, 5.714, 15.262], [6.28, 3.649, 17.896], [9.102, 9.908, 12.236], [7.244, 1.975, 14.793], [0.377, 9.923, 17.741], [4.892, 5.94, 18.549], [10.013, 0.651, 13.821], [1.269, 1.934, 18.11], [8.107, 9.907, 17.982], [6.982, 8.233, 15.088], [2.093, 7.249, 15.039], [0.981, 9.59, 14.234], [0.999, 7.57, 12.947], [2.553, 6.371, 12.684]]}, "structure_after_r2SCAN": {"cell_angstrom": [10.5, 10.5, 29.0], "elements": "O Si Si O O Si Si O O Si O O Si O O O O O Si O O O O O O O O O Si O O Si O O O Si Si O O O Si O O O Si O O Si O O Si Si Si O Si O O O O Si O O Si Si Si O Si Si O O O O Hf Hf O Hf Hf O O O Hf Hf O O O O O O O O O O Hf O O O Hf Hf Hf O O O O O O Hf O Hf O O O O O O O O O Hf Hf Hf O O O Hf O O O Hf O O Hf Hf Hf O O Hf O O Hf O O Hf O Hf O U Li O U O Li Li Li O O O O O U O O O O O U O", "tags": "1000101111101001001100001010101011101111000010000101110001101010001001101211121122121222121222211212211122211212112222212111111212112122221111221111111111111111111111", "positions_angstrom": [[10.076, 0.089, 9.914], [2.773, 7.508, 6.095], [5.548, 6.995, 6.899], [3.584, 1.217, 7.84], [2.019, 1.693, 9.944], [3.217, 6.475, 8.606], [10.284, 4.958, 10.606], [2.839, 2.656, 12.241], [3.456, 10.043, 9.882], [5.516, 1.024, 14.785], [8.31, 2.531, 9.138], [2.497, 7.604, 7.695], [3.056, 2.852, 13.864], [8.548, 8.969, 5.937], [0.393, 4.509, 6.674], [5.538, 0.463, 16.298], [6.854, 7.806, 7.411], [10.115, 5.268, 9.037], [3.457, 1.134, 9.423], [5.452, 10.236, 13.771], [9.142, 8.653, 8.508], [6.147, 5.694, 6.138], [2.276, 0.732, 5.708], [8.913, 0.657, 7.474], [0.995, 3.889, 10.936], [10.33, 0.14, 5.33], [0.566, 1.448, 12.193], [8.212, 4.478, 7.381], [8.782, 0.27, 10.904], [4.796, 1.503, 5.558], [8.933, 4.274, 11.153], [2.027, 4.667, 6.628], [3.243, 7.286, 10.067], [8.405, 1.754, 11.546], [4.615, 2.156, 9.892], [0.05, 9.358, 8.928], [5.192, 3.689, 9.626], [4.253, 1.931, 14.378], [2.57, 0.15, 16.132], [2.292, 8.858, 11.991], [6.69, 4.342, 6.838], [7.545, 0.778, 5.214], [4.416, 7.71, 5.943], [2.776, 3.269, 6.218], [8.037, 2.834, 15.311], [5.593, 3.934, 7.981], [2.401, 5.958, 5.66], [9.656, 5.201, 7.489], [9.346, 6.672, 6.878], [7.706, 4.399, 15.41], [8.824, 0.057, 5.942], [1.544, 2.395, 11.306], [2.588, 8.759, 10.399], [1.083, 8.535, 9.818], [1.202, 10.078, 6.035], [2.55, 5.073, 8.116], [4.798, 6.534, 8.26], [0.071, 6.355, 11.303], [4.251, 4.832, 10.239], [6.364, 1.635, 5.971], [6.516, 3.635, 10.603], [6.475, 1.238, 7.553], [8.009, 3.065, 10.649], [3.366, 1.736, 6.325], [7.773, 1.135, 8.537], [0.888, 9.844, 7.626], [5.356, 8.641, 14.114], [8.456, 7.984, 7.203], [6.737, 3.186, 5.726], [4.921, 7.522, 12.979], [7.547, 0.117, 9.802], [1.851, 8.677, 5.442], [7.79, 3.648, 19.363], [4.208, 2.265, 23.077], [9.57, 7.601, 19.184], [9.376, 0.915, 18.096], [0.729, 8.88, 19.286], [2.457, 1.116, 23.501], [1.667, 2.477, 14.647], [9.441, 10.026, 19.844], [2.454, 10.182, 21.973], [5.96, 10.181, 21.972], [7.419, 1.708, 18.874], [4.207, 3.518, 21.495], [4.093, 8.385, 15.16], [5.96, 8.808, 23.442], [9.458, 8.807, 23.453], [7.718, 8.77, 21.49], [3.345, 4.415, 13.98], [2.455, 6.369, 23.502], [5.985, 9.816, 19.697], [4.208, 0.793, 21.686], [9.455, 4.927, 21.978], [7.707, 6.046, 21.682], [5.958, 1.116, 23.5], [2.448, 7.566, 19.835], [7.717, 8.556, 19.354], [4.207, 7.515, 23.074], [9.814, 5.901, 18.054], [0.699, 8.769, 21.49], [7.71, 3.52, 21.493], [9.215, 7.036, 16.4], [9.271, 2.496, 14.202], [8.968, 10.272, 15.142], [0.706, 0.796, 21.684], [2.454, 4.928, 21.98], [4.206, 6.043, 21.687], [1.182, 2.201, 19.869], [6.021, 4.431, 19.936], [5.959, 3.557, 23.448], [3.693, 9.075, 17.963], [7.709, 0.796, 21.682], [4.3, 1.722, 18.829], [0.303, 4.708, 16.802], [0.706, 3.518, 21.498], [2.453, 8.808, 23.442], [5.957, 6.368, 23.5], [7.709, 2.263, 23.075], [5.957, 4.929, 21.977], [3.705, 6.374, 14.259], [4.208, 8.768, 21.49], [2.366, 3.829, 19.707], [9.721, 2.259, 19.588], [8.03, 8.545, 16.178], [6.879, 7.6, 17.613], [3.214, 3.776, 17.107], [8.756, 2.19, 16.639], [7.709, 7.515, 23.073], [9.896, 6.946, 13.756], [9.453, 3.555, 23.451], [5.865, 0.73, 18.229], [1.53, 3.233, 16.521], [0.704, 7.516, 23.074], [1.952, 0.08, 19.807], [9.454, 6.364, 23.502], [9.457, 10.177, 21.975], [9.457, 1.112, 23.503], [0.705, 6.044, 21.686], [4.282, 3.777, 18.857], [8.044, 5.086, 17.918], [1.423, 7.626, 17.543], [6.277, 5.416, 16.907], [2.457, 3.558, 23.453], [0.706, 2.262, 23.08], [6.12, 7.275, 20.025], [2.113, 8.886, 16.243], [4.745, 6.579, 11.138], [9.479, 4.853, 19.858], [4.355, 7.702, 19.416], [5.183, 5.858, 15.385], [2.92, 4.663, 11.621], [2.92, 0.525, 18.187], [9.205, 5.623, 15.103], [5.909, 3.595, 17.546], [9.108, 9.929, 12.254], [6.843, 1.942, 14.652], [0.281, 9.87, 17.562], [4.556, 5.936, 18.277], [10.114, 0.659, 13.847], [1.003, 1.878, 17.869], [7.898, 9.915, 17.738], [6.798, 8.236, 14.73], [1.888, 7.192, 14.9], [0.818, 9.594, 14.186], [0.856, 7.564, 12.854], [2.387, 6.311, 12.548]]}, "run_times": ["melt and quench of 2 cells with the learned potential PET-MAD, 64 runs (166 atoms): 2,204 to 5,526 s each on 4 vCPUs (AMD EPYC, Intel Xeon).", "r²SCAN relaxation, 127 runs (166 atoms): 460 to 5,782 s each on 16 vCPUs (AMD EPYC, Intel Xeon).", "HSE06 single point, 4 runs (166 atoms): 668 to 1,312 s each on 16 vCPUs (AMD EPYC, Intel Xeon)."]}